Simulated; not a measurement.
{"formula": "GaAlSb2", "space_group": "P-4m2", "property": "core-level shift in X-ray photoemission", "of": {"line": "Al 2p", "reference": "aluminium, in space group 225"}, "method": {"name": "r²SCAN without spin–orbit coupling, with a core electron taken out of one atom in a supercell of 32 atoms, and the valence electrons relaxed (ΔSCF). Our own script subtracts the reference crystal's result", "program": "VASP 6.6.1, with our DFT code and pydefect 0.10.1 for a charged supercell's images", "known_error": "In our tests on 31 lines of mostly covalent crystals with a gap and no oxygen or halogen, it missed the measured shifts by 0.3 eV on average, usually too high, and by about 0.9 in diamond, AlN and ZnS, while in ionic oxides most shifts were about 1 eV too high."}, "notes": ["The hole leaves the supercell charged. The screening part includes a correction of +0.17 eV for its periodic images, with the electrons' permittivity of 12.4 that our DFT code gives in r²SCAN.", "Counted from the valence band's top, as the known error's measurements of such crystals are too, a shift tells as much of that top as of the atom's charge. Counted from the Fermi level, as most spectra are, the line would lie higher by up to that top's real distance from the conduction band. The top is r²SCAN's, whose error differs between kinds of state, so a small shift between two crystals with unlike tops may be the functional's.", "If the valence band's top is mainly of the p states of Sb, spin–orbit coupling would raise it, and the shift with it, by tenths of an eV.", "A positive shift is a higher binding energy than the reference's. The initial-state part is from the level's depth in the ground state, and the screening part is positive where the hole is screened less well than in the reference. Satellites, vibrations and surfaces are left out.", "The level's depth is from the crystal's own cell, and the screening part from two runs of the supercell with the same settings, with the hole and without. There the hole's atom is a species of its own, and the others may have softer PAW files.", "The reference was calculated at its measured structure.", "The remaining notes are on the crystal's structure and ground state.", "Without spin–orbit coupling, a narrow gap in r²SCAN+rVV10 of a compound of Sb, Te, Hg or Tl can be too wide as well as too narrow.", "With spin–orbit coupling a gap in r²SCAN+rVV10 is usually too narrow, so it needn't be nearer the real one than the gap without."], "structure": {"cell": {"a": 4.338, "c": 6.129}, "sites": [["Ga", "1a", 0, 0, 0], ["Al", "1c", 0.5, 0.5, 0.5], ["Sb", "2g", 0, 0.5, 0.2487]], "relaxed_in": "r²SCAN+rVV10", "starting_structure": "an ordered model of a disordered alloy, made by putting other elements into a structure from the Materials Project or the Crystallography Open Database and relaxing it with the learned potential PET-OMat"}, "values": {"binding_energy_from_the_valence_band_top_eV": 72.9, "binding_energy_shift_eV": 0.2, "initial_state_part_eV": -0.14, "screening_part_eV": 0.34, "counted_from": "the valence band's top", "reference_counted_from": "the Fermi level"}, "ground_state": {"method": "r²SCAN+rVV10", "program": "our DFT code", "energy_above_hull_meV_per_atom": 4, "magnetic_order": "none"}, "run_times": {"this_property": ["Our DFT code, r²SCAN DFPT permittivity and Born charges with their ground state (4 atoms, 256 k-points, 2,048-point k-mesh for the density and further k-points of its own for the field's response): 1.7 min on 4 vCPUs (AMD EPYC).", "pydefect, image-charge correction: 3 s on 4 vCPUs (AMD EPYC).", "Its runs, timed or not, include those on its reference."]}}